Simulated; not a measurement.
{"property": "capture of carriers at a defect's level", "host": "hexagonal La₂O₃", "formula": "La2O3", "space_group": "P-3m1", "defect": "Sn on a site of La", "symbol": "Sn_La", "level": "(+1/0)", "method": "Every value is calculated by DFT, and not measured, in our plane-wave PAW DFT code. Each is under its method's name: the screened hybrid HSE06; DD-r²SCAN, which is r²SCAN with a share of 1/ε∞ = 0.225 of unscreened exact exchange; the middle-range hybrid HISS; or plain r²SCAN, whose gap is too narrow. The cell has 120 sites, on r²SCAN's lattice, with one mean-value k-point and smooth cutoffs centred on 510 eV (HSE06 and HISS) and 540 eV (DD-r²SCAN and r²SCAN). Each charge's start came from a search of many sites, shapes and spins in r²SCAN and HSE06. HSE06 relaxed those starts. To find two states that a downhill path joins, one charge's structure is then given the other charge and relaxed. Each method relaxed both states at those spins, and followed each along the line through the minima, with closed shells kept unpolarised. Lower electronic states were searched for at both minima's structures, and not at the other points. The points take a looser SCF tolerance than the default, which moved a test's energy by under 0.2 meV. Where the carrier leaves its orbital on the defect, the difference of the two curves is extended as a straight line. Levels have Kumagai and Oba's correction (Phys. Rev. B 89, 195205), and count from that method's own band edges. The ions beyond the cell are added, as a second vibration that a point charge displaces, to the relaxation energies, Huang–Rhys factors, light, barriers and cross-sections. Cross-sections follow Alkauskas, Yan and Van de Walle (Phys. Rev. B 90, 075202), on each method's anharmonic curves. All take HSE06's electron–phonon coupling with the bands within 26 meV of the edge, uncorrected for the cell's charge, and a point charge's Sommerfeld factor at HSE06's harmonic mean mass. That analysis is by our own code. There is no spin–orbit coupling, dispersion term, vibrational entropy or narrowing of the gap by vibrations.", "lab_check": {"result": "This kind missed most of the marks that were set before it was compared with measurements. Only its levels passed. The figures are HSE06's, mostly for Si, Ge and GaN, and no gate oxide or silicon nitride was checked.", "levels": "Passed in HSE06 and DD-r²SCAN, and missed in the other two. 55 of 57 were found, and missed by 0.13 eV on average (10% of the gap), and by up to 0.67. DD-r²SCAN's missed by 0.13, HISS's by 0.18 and r²SCAN's by 0.28. Differences within a host missed by 0.14 eV, which is 90% of their mean size, though those over 0.2 eV had the right sign in 93% of pairs. The only three in oxides (Ga₂O₃ and ZnO) were all about 0.4 eV too shallow (34 to 71% of their depth). HSE06's gaps of GaN and AlN are 8% too narrow, and the other hybrids' 5 to 16% too wide. Oxides' gaps may be further off.", "relaxation_energies": "Missed. 20 were too large by 0.17 eV on average (53% of the measured mean), as an offset and not a factor, and the other hybrids' were larger still. In GaN about 0.07 eV of that comes from how the measured ones are defined. Changes within a host were good to 28%, and those over 0.1 eV had the right sign in 96% of pairs. Ten phonon energies were 37% too low, largely as they leave out the ions beyond the cell.", "light": "Missed. All 16 energies were too low, by 0.45 eV on average (17%; DD-r²SCAN's missed by 12% and HISS's by 11%) and by up to 1.3 in ZnO, though changes over 0.2 eV within a host all had the right sign. Ten widths in GaN were within 11% on average, but their order was unreliable.", "cross_sections": "Missed badly. 30 of 44 got a value. The 16 that release under three times their relaxation energy were off by a median factor of 10, and by up to 10⁵. The other 14 were off by a median factor of about 6,000, and by up to 10¹⁰ or more, nearly all too low, as were all 7 at attractive centres.", "barriers": "Missed. The cross-sections' own had a value for only 11, which missed by 0.02 eV on average, or as much as their size. Of the 16 classical barriers on the curves, 8 were under 0.1 eV, and the rest were 0.12 to 2.3 eV. So a high barrier or a small cross-section here doesn't show that the real capture is slow."}, "known_error": "A random sample, of 69 levels of 25 defects, was repeated in HSE06 in a cell about twice as large, at one k-point. In gaps over 2 eV the levels moved by 0.3% of the gap on average, the relaxation energies by 1.5% of their mean and the barriers by 5% of theirs. In narrower gaps those were 1.3%, 7% and 27%, the last mostly in a few cases. Cross-sections typically moved under twofold, but at worst by over 10⁵ (in Ge). By the later, fuller set of those repeats, about one in nine distances between the minima, and one in seven Huang–Rhys factors, moved by 10% or more. Searching 26 crossings in all coordinates changed their barriers by about 20% of their mean, and lowered 5 by over 0.1 eV. In a small cell, VASP's HSE06 repeated 172 sums of the two relaxation energies to 0.3% of their mean in the wider gaps, and to 0.5% in the narrower. In one more it ended in another electronic state, and was 55% higher. A barrier that rests on an extended curve is rough. Searching 47 defects again, with three times the random moves, found a state that was over 0.1 eV lower at 5 of their 154 stable charges (3%), all in oxides.", "definitions": "Q is the mass-weighted distance along the straight line from the higher charge's minimum (x = 0) to the lower's (x = 1). A charge's relaxation energy is its energy at the other's structure above its own minimum. Its phonon energy is from the cell's curvature along Q about that minimum, and its Huang–Rhys factor counts the phonons in its relaxation. A barrier on the curves is the least classical energy at which the two states meet, with the carrier at its band's edge. Tunnelling or a crossing off the line can make a real activation energy far lower, and a repulsive centre's field adds to it. Marcus's is (released − λ)²/4λ, for the mean relaxation energy λ, where the two are within twofold. A capture is inverted if it releases more than the final charge's relaxation energy. Light's energies are vertical ones, between the level and that band's edge. They're given where they lie in the gap and both charges keep the carrier on the defect, and don't show that it glows. A width is at half height, for a Gaussian. It takes one vibration along the line for all those in the cell, and so is narrower than they would give wherever soft and stiff ones both take part. A cross-section is for direct capture by many phonons alone, into one final structure, and is the coefficient over √(3kT/m), with the density-of-states mass. It leaves out capture through excited or hydrogen-like states, other vibrations, Auger capture and light, so a real one can be far larger. The carrier is taken to be in its band, though many oxides trap holes by themselves. A host's atom between the sites, with an empty site beside it, has sometimes just swung aside by about 1 Å, with its bonds whole. A small v is a vacancy.", "notes_with_values_in_HSE06_unless_they_name_another_method": ["In this host HSE06 traps a hole with no defect, about 0.29 eV from its band's edge. So a defect binds one only by as much as its level is deeper than that.", "Some of these results are doubtful; see the notes after them."], "band_gap_eV": {"HSE06": 5.24, "DD-r²SCAN": 6.03, "HISS": 5.89, "r²SCAN": 4.23}, "level_above_valence_band_eV": {"HSE06": 2.83, "DD-r²SCAN": 3.29, "HISS": 3.47, "r²SCAN": 2.07}, "distance_between_the_minima_u½Å": {"HSE06": 3.72, "DD-r²SCAN": 3.64, "HISS": 3.74, "r²SCAN": 3.34}, "longest_move_of_an_atom_Å": {"HSE06": 0.2, "DD-r²SCAN": 0.2, "HISS": 0.21, "r²SCAN": 0.18}, "part_of_each_relaxation_energy_from_ions_beyond_the_cell_eV": 0.31, "states": [{"charge": 1, "net_spin_μB": 0, "structure_in_HSE06": "One Sn lies 0.54 Å from a 7-fold site of La, with 4 O at 1.95 to 2.01 Å.", "relaxation_energy_eV": {"HSE06": 1.31, "DD-r²SCAN": 1.34, "HISS": 1.44, "r²SCAN": 1.13}, "phonon_energy_meV": {"HSE06": 25, "DD-r²SCAN": 25, "HISS": 26, "r²SCAN": 25}, "Huang_Rhys_factor": {"HSE06": 45.0, "DD-r²SCAN": 45.0, "HISS": 49.0, "r²SCAN": 37.0}}, {"charge": 0, "net_spin_μB": 1, "structure_in_HSE06": "One Sn lies 0.33 Å from a 7-fold site of La, with 4 O at 2.09 to 2.10 Å.", "relaxation_energy_eV": {"HSE06": 1.47, "DD-r²SCAN": 1.52, "HISS": 1.6, "r²SCAN": 1.3}, "phonon_energy_meV": {"HSE06": 27, "DD-r²SCAN": 28, "HISS": 29, "r²SCAN": 27}, "Huang_Rhys_factor": {"HSE06": 48.0, "DD-r²SCAN": 48.0, "HISS": 50.0, "r²SCAN": 41.0}}], "electron_capture": {"reaction": "Sn_La(+1) + e⁻ → Sn_La(0)", "centre": "attractive", "energy_released_eV": {"HSE06": 2.4, "DD-r²SCAN": 2.74, "HISS": 2.42, "r²SCAN": 2.15}, "barrier_rests_on_an_extended_curve_in": "DD-r²SCAN", "Marcus's_barrier_eV": {"HSE06": 0.19, "DD-r²SCAN": 0.3, "HISS": 0.13, "r²SCAN": 0.18}, "emitted_light_eV": {"HSE06": 0.93, "DD-r²SCAN": 1.22, "HISS": 0.82, "r²SCAN": 0.86}, "its_width_at_0_K_eV": {"HSE06": 0.52, "DD-r²SCAN": 0.53, "HISS": 0.54, "r²SCAN": 0.5}, "absorbed_light_that_frees_the_carrier_eV": {"HSE06": 3.71, "DD-r²SCAN": 4.08, "HISS": 3.86, "r²SCAN": 3.29}, "doubts_on_the_cross_section": "The coupling along the line is very weak, as it is where symmetry forbids it, so other vibrations, or a band just past the edge, may carry the capture. An attractive centre often captures much faster through its hydrogen-like states.", "direct_multiphonon_cross_section_at_300_K_cm²": {"HSE06": 4.5e-18, "DD-r²SCAN": 2.2e-19, "HISS": 1.6e-17, "r²SCAN": 5.4e-18}, "its_range_among_the_hybrids_in_decades": 1.9, "in_HSE06": {"coupling_eV_per_u½Å": 0.0014, "coupling_taken_at": "Sn_La(0)", "Sommerfeld_factor_at_300_K": 6.4, "coefficient_at_300_K_cm³_per_s": 5.1e-11, "cross_section_cm²": {"150 K": 1.6e-18, "450 K": 9.3e-18}, "its_activation_energy_near_300_K_eV": 0.05}}, "hole_capture": {"reaction": "Sn_La(0) + h⁺ → Sn_La(+1)", "centre": "neutral", "energy_released_eV": {"HSE06": 2.83, "DD-r²SCAN": 3.29, "HISS": 3.47, "r²SCAN": 2.07}, "Marcus's_barrier_eV": {"HSE06": 0.38, "DD-r²SCAN": 0.61, "HISS": 0.62, "r²SCAN": 0.15}, "emitted_light_eV": {"HSE06": 1.53, "DD-r²SCAN": 1.95, "HISS": 2.03, "r²SCAN": 0.94}, "its_width_at_0_K_eV": {"HSE06": 0.47, "DD-r²SCAN": 0.49, "HISS": 0.5, "r²SCAN": 0.45}, "absorbed_light_that_frees_the_carrier_eV": {"HSE06": 4.31, "DD-r²SCAN": 4.81, "HISS": 5.07, "r²SCAN": 3.37}, "direct_multiphonon_cross_section_at_300_K_cm²": {"HSE06": 8.5e-21, "DD-r²SCAN": 3.4e-24, "HISS": 2.3e-24, "r²SCAN": 3.5e-17}, "its_range_among_the_hybrids_in_decades": 3.6, "in_HSE06": {"coupling_eV_per_u½Å": 0.024, "coupling_taken_at": "Sn_La(+1)", "Sommerfeld_factor_at_300_K": 1.0, "coefficient_at_300_K_cm³_per_s": 6.6e-14, "cross_section_cm²": {"150 K": 4e-22, "450 K": 1.3e-19}, "its_activation_energy_near_300_K_eV": 0.16}}, "agreement_between_methods": {"the_level_lies": {"in the gap's upper half": "HSE06, DD-r²SCAN and HISS", "in the gap's lower half": "r²SCAN"}, "the_lower_barrier_on_the_curves_is": {"the electron's": "HSE06, DD-r²SCAN, HISS and r²SCAN"}, "the_electron's_capture_is": {"inverted": "HSE06, DD-r²SCAN, HISS and r²SCAN"}, "the_hole's_capture_is": {"inverted": "HSE06, DD-r²SCAN, HISS and r²SCAN"}, "range_of_λ_among_the_hybrids_as_percent_of_its_mean": 9}, "atoms_in_HSE06": {"orbital_that_takes_the_carrier": "By Löwdin's projections at x = 0.5 and one k-point, which can make like atoms differ, it has 43% on Sn1 (mostly s), 9% on O1 (mostly p), 9% on O3 (mostly p) and 9% on O2 (mostly p), and 2% on the half of the atoms that is furthest from the defect.", "bonds_and_near_distances_that_change_most_Å_from_+1_to_0": ["La3–O1 2.832 → 2.561", "La2–O3 2.779 → 2.559", "La1–O2 2.779 → 2.559", "La3–O8 2.536 → 2.676", "O1–Sn1 1.952 → 2.088", "O3–Sn1 1.954 → 2.088"], "columns": "atom | place at x = 0, in Å from the defect's middle | move to x = 1, in Å | moments at x = 0 and 1, in μB | Bader charges likewise", "nearest_atoms": ["Sn1 | 0.00 0.00 0.00 | 0.00 0.00 -0.20 | 0.00 0.40 | 2.39 1.87", "O1 | 0.00 1.95 -0.09 | 0.00 0.12 0.16 | 0.00 0.11 | -1.34 -1.37", "O2 | 1.69 -0.97 -0.05 | 0.10 -0.06 0.12 | 0.00 0.11 | -1.34 -1.37", "O3 | -1.69 -0.97 -0.05 | -0.10 -0.06 0.12 | 0.00 0.11 | -1.34 -1.37", "O4 | 0.00 0.01 2.01 | 0.00 -0.01 -0.11 | 0.00 0.00 | -1.41 -1.40", "O5 | 0.00 -2.55 -2.13 | 0.00 -0.05 0.04 | 0.00 0.03 | -1.44 -1.45", "O6 | 2.23 1.27 -2.15 | 0.04 0.04 0.04 | 0.00 0.03 | -1.45 -1.45", "O7 | -2.23 1.27 -2.15 | -0.04 0.04 0.04 | 0.00 0.03 | -1.45 -1.45", "La1 | 2.01 -1.15 2.70 | -0.04 0.02 -0.08 | 0.00 0.01 | 2.15 2.14", "La2 | -2.01 -1.15 2.70 | 0.04 0.02 -0.08 | 0.00 0.01 | 2.15 2.14", "La3 | 0.00 2.33 2.72 | 0.00 -0.05 -0.09 | 0.00 0.01 | 2.15 2.15", "O8 | 0.00 4.49 4.04 | 0.00 0.03 0.04 | 0.00 0.00 | -1.46 -1.47"]}, "curves_in_HSE06": {"columns": "x | Q in u½Å | the cell's energy in eV above its own minimum, of Sn_La(+1) | of Sn_La(0). Brackets mark a point that the curve leaves out, as one charge's electrons are changing their state there or before it, and a dash one that wasn't obtained.", "points": ["-1.72 | -6.40 | 2.586 | –", "-1.23 | -4.57 | 1.379 | –", "-0.78 | -2.91 | 0.586 | (2.909)", "-0.37 | -1.38 | 0.136 | 2.044", "0.00 | 0.00 | 0.000 | 1.165", "0.25 | 0.93 | 0.063 | 0.673", "0.50 | 1.86 | 0.253 | 0.304", "0.75 | 2.79 | 0.567 | 0.076", "1.00 | 3.72 | 0.997 | 0.000", "1.34 | 4.98 | 1.745 | 0.139", "1.70 | 6.34 | 2.738 | 0.592", "2.09 | 7.78 | 3.949 | 1.386", "2.51 | 9.36 | (5.395) | 2.581"]}, "host_crystal": {"primitive_cell_Å": ["3.9352 0.0000 0.0000", "-1.9676 3.4080 0.0000", "0.0000 0.0000 6.1270"], "supercell_matrix": [[2, 4, 0], [2, -2, 0], [-1, -2, -2]], "nearest_image_Å": 13.6, "means_over_directions_in_r²SCAN": {"optical_permittivity": 4.45, "static_permittivity": 26.2, "mean_longitudinal_optical_phonon_meV": 64}, "masses_of_one_band_and_valley_in_HSE06": {"electron": {"density_of_states": 1.0, "harmonic_mean": 1.0}, "hole": {"density_of_states": 2.3, "harmonic_mean": 1.9}}}, "notes_on_the_results": {"notes_with_values_in_HSE06_unless_they_name_another_method": ["This Sn_La(+1) lies 0.41 eV above the lowest that was found at that charge, and so is metastable. The level between the two charges' lowest states is at 3.24 eV from the valence band's edge.", "Sn_La(0) is never the lowest charge (a negative U), by at least 0.30 eV: +1 and -1 are equal at 2.94 eV from the valence band's edge."]}, "run_times": ["HSE06 relaxation and search for lower electronic states in our DFT code, 4 runs (120 atoms): 22 to 32 s each on one H100.", "HSE06 in our DFT code: both charges' relaxations, the points of both curves, and the searches for lower electronic states (120 atoms): 179 s on one H100.", "HSE06 relaxation of the perfect supercell, and band edges in the primitive cell, in our DFT code (120 atoms): 19 s on one H200.", "HSE06 electron–phonon couplings with the band edges in our DFT code (120 atoms): 188 s on one H100.", "DD-r²SCAN in our DFT code: both charges' relaxations, the points of both curves, and the searches for lower electronic states (120 atoms): 188 s on one H100.", "DD-r²SCAN relaxation of the perfect supercell, and band edges in the primitive cell, in our DFT code (120 atoms): 19 s on one H200.", "HISS in our DFT code: both charges' relaxations, the points of both curves, and the searches for lower electronic states (120 atoms): 190 s on one H100.", "HISS relaxation of the perfect supercell, and band edges in the primitive cell, in our DFT code (120 atoms): 31 s on one H200.", "r²SCAN in our DFT code: both charges' relaxations, the points of both curves, and the searches for lower electronic states (120 atoms): 743 s on 32 vCPUs (Intel Xeon 6975P-C).", "r²SCAN relaxation of the perfect supercell, and band edges in the primitive cell, in our DFT code (120 atoms): 18 s on 32 vCPUs (AMD EPYC)."]}